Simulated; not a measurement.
{"formula": "RbBaNpO4", "space_group": "I4mm", "property": "lattice thermal conductivity", "of": {"temperature_K": 600}, "method": {"name": "the phonons' Boltzmann equation by relaxation times, with three-phonon and isotope scattering but none by spins, and wave-like tunnelling between branches, on forces from r²SCAN", "program": "The DFT code and phono3py 4.13, with our own scripts for the force constants", "known_error": "In our tests near 300 K, some in PBEsol, crystals that were too anharmonic for this method or had imaginary modes came out at 0.3 to 4 times the measured value."}, "notes": ["The crystal is taken as perfectly ordered, and any mixing of its elements on one kind of site, as in a solid solution, would usually lower the conductivity, and greatly if their masses differ widely.", "An element's sites are numbered in the order in which the structure lists them.", "Np is taken as one isotope, and the defects that radioactive decay leaves in a real crystal, which lower its conductivity, are left out.", "Wavevectors q are in the reciprocal axes of the conventional cell.", "The vibrations are calculated without spin–orbit coupling, which can shift them with such heavy atoms.", "We haven't tested the vibrations of any compound of Np, Pu, Am or Cm against measurement.", "The remaining notes are on the crystal's structure and ground state.", "A partly filled 5f shell has several states in r²SCAN, and a calculation can end in one that is up to 0.1 eV per atom above the lowest, with another gap and another ranking of the magnetic orders.", "The ground state's moments on neptunium are the spins alone, without the orbital moments that spin–orbit coupling brings. The real moments on neptunium, and their order, may be quite different, or they may vanish.", "r²SCAN puts the filled 5f levels of neptunium too high and the empty ones too low, so the real gap may be much wider than r²SCAN's, as it was by 1.5 to 2 eV in our tests of three dioxides.", "With spin–orbit coupling a gap in r²SCAN is usually too narrow, so it needn't be nearer the real one than the gap without.", "r²SCAN can choose the wrong magnetic order, or give one to a crystal that really has none."], "caution": "Some of these results are doubtful; see the notes after them.", "structure": {"cell": {"a": 4.433, "c": 13.321}, "sites": [["Rb", "2a", 0, 0, 0], ["Ba", "2a", 0, 0, 0.2912], ["Np", "2a", 0, 0, 0.6443], ["O", "2a", 0, 0, 0.4936], ["O", "2a", 0, 0, 0.7955], ["O", "4b", 0, 0.5, 0.158]], "relaxed_in": "r²SCAN", "starting_structure": "a calculated one from the Alexandria database"}, "values": {"conductivity_W_per_m_K": null}, "ground_state": {"method": "r²SCAN", "program": "dft", "energy_above_hull_meV_per_atom": 0, "magnetic_order": "ferromagnetic", "kind_of_order_is_decided_in_this_method": false}, "notes_on_the_results": {"notes": ["The conductivity isn't settled, since the fitted force constants give imaginary phonons, among them one of 66i cm⁻¹ at q = (1/2, 1/2, 0) (in the Brillouin zone of I4mm), with 83% of its kinetic energy on O (40% on O2 and 32% on O3) and 16% on Ba, so the crystal is probably unstable at 0 K in this method.", "With the imaginary modes simply left out, phono3py gives 0.84 W/(m K) at 600 K, as a mean over directions, with principal values from 0.83 to 0.85. That is by relaxation times and tunnelling, and without four-phonon scattering. It may be far off, and counts as no value. In our test in DFT, five real crystals with modes of up to 110i cm⁻¹ came out at 0.3 to 1.9 times their measured conductivities.", "The forces are those of the ferromagnetic state that was calculated, at 0 K. Its spins then have less symmetry than the crystal, so the fit averages the force constants over their domains, and misses the harmonic forces by 5.6%. Heat that the spins carry is left out, and so is their scattering of phonons. That scattering would lower the lattice's part, above all where the spins are disordered. In our test at 300 K, MnF₂, MnO and MnTe, and NiO and Fe₂O₃ with a U, came out at 0.7 to 1.4 times their measured conductivities, but Cr₂O₃ at 3.4 times.", "Its harmonic spectrum, by frozen waves, isn't settled, since shifts of the atoms by about 0.003 Å changed the energy or the moments by more than harmonic forces allow. So its stability isn't known, and the same may have spoilt the numbers here.", "The remaining notes are on the crystal's structure and ground state.", "The magnetic order is undecided, since an order that lay near or below parallel spins in rougher runs has no final run on this structure.", "A distortion to a lower symmetry strains the crystal by up to 0.4% and shifts atoms by up to 0.04 Å, which is averaged out in the structure that is given."]}, "run_times": {"this_property": ["Drawing of randomly displaced supercells: 1 s on 4 vCPUs (AMD EPYC).", "r²SCAN single point, 60 runs (spin-polarised): from 2.7 min (42 atoms, 2×2×2 k-mesh) to 72 min (70 atoms, 8 k-points) on 16 vCPUs, summing to 19 h.", "r²SCAN single point, 16 runs (70 atoms, spin-polarised): from 20 min (2×2×2 k-mesh) to 3.0 h (24 k-points) on 32 vCPUs (Intel Xeon), summing to 14 h.", "r²SCAN single point, with its SCF unconverged, 14 runs (70 atoms, spin-polarised): from 14 min (2×2×2 k-mesh) to 51 min (24 k-points) on 16 vCPUs (Intel Xeon), summing to 5.3 h.", "PBEsol+U single point, 5 runs (spin-polarised): from 20 s (14 atoms, 25 k-points, light settings) to 69 s (7 atoms, 288 k-points) on 4 vCPUs, summing to 3.4 min.", "PBEsol+U single point, 2 runs (14 atoms, spin-polarised): 21 s (36 k-points) and 66 s (144 k-points) on 16 vCPUs.", "PBEsol+U search for the lowest filling of the orbitals, 2 runs (14 atoms, spin-polarised, light settings): 17 s (15 k-points) and 3.4 min (12 k-points) on 4 vCPUs (Intel Xeon).", "PBEsol+U relaxation (14 atoms, 36 k-points, spin-polarised, 8 steps): 2.0 min on 16 vCPUs (Intel Xeon).", "PBEsol+U single point with band energies (7 atoms, 288 k-points, bands at 137 k-points, spin-polarised): 29 s on 16 vCPUs (Intel Xeon).", "PBEsol+U single point with band energies, 2 runs (7 atoms, 288 k-points, spin-polarised): 61 s (bands at 43 k-points) and 68 s (bands at 15 k-points) on 4 vCPUs (Intel Xeon).", "PBEsol+U DFPT permittivity and Born charges with their ground state (7 atoms, 120 k-points, spin-polarised): 3.0 min on 16 vCPUs (Intel Xeon).", "phono3py, harmonic phonons, after a fit of force constants to given forces (7 atoms, 1,690 q-points): 20 s on 16 vCPUs (AMD EPYC).", "phono3py, phonon Boltzmann transport by relaxation times with three-phonon scattering, after a fit of force constants to given forces (7 atoms, 1,690 q-points): 2.2 min on 16 vCPUs (AMD EPYC).", "Together these used 834 vCPU-hours."]}}